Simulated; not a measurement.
{"formula": "La8CoNi2Ir", "space_group": "P2/m", "property": "relaxed structure and formation energy", "method": {"name": "r²SCAN", "program": "dft", "known_error": "On alloys and other crystals with few anions or none in our tests, it missed measured formation enthalpies by 0.05 eV per atom and volumes by 1.5% on average. Its competing phases and elements may have used any of our builds. Put on one zero, their energies agreed within 0.13 meV per atom in nine of ten, but about one magnetic run in fifty ended in another state."}, "notes": ["A learned potential took the relaxation's first steps, and DFT finished it. No distortion of lower symmetry was looked for, except any that an order of spins or orbitals brings, so the crystal may be unstable against one.", "The values with spin–orbit coupling rest on a further run, with no atom moved. All the others leave it out.", "The hull is built from a list of measured and predicted phases of these elements, in the same method. Most of those were relaxed by a learned potential and then loosely by DFT, which in a few left the potential's cell as it was.", "In our tests the cohesive energies of 22 transition metals missed by 0.4 eV per atom on average, and a compound carries its elements' errors in proportion.", "The states at the Fermi level are averaged over about 0.1 eV.", "A label such as La1 counts that element's sites, in the structure's order.", "Our list of phases has no other structure of this formula, so none was compared.", "r²SCAN puts the magnetic metals Cr, Fe and Co too low in energy beside many of their compounds, so one that has been made can seem unstable, most of all where that element is among its competing phases. In our tests, the formation energies of CoSb, Co₂P, Zr₂Co, HfCo₂, FeGe, FeSi and Cr₃Si lay about 0.1 to 0.2 eV per atom above measured ones, but those of Pt's alloys with Cr or Fe (CrPt₃, FePt, FePt₃ and Fe₃Pt) lay about as far below."], "values": {"formation_energy_eV_per_atom": -0.233, "energy_above_hull_meV_per_atom": 66, "cohesive_energy_eV_per_atom": 4.62, "band_gap_eV": 0.0, "states_at_fermi_level_per_eV_per_atom": 0.72, "unenhanced_sommerfeld_coefficient_mJ_per_K2_per_mol_of_atoms": 1.7, "density_g_per_cm3": 6.62, "volume_Å3_per_atom": 30.94, "magnetic_order": "none", "formation_energy_with_spin_orbit_eV_per_atom": -0.229, "band_gap_with_spin_orbit_eV": 0.0, "states_at_fermi_level_with_spin_orbit_per_eV_per_atom": 0.72, "dimensions_of_bonding": 3, "is_polar": false, "nearest_neighbours_Å": {"La–Co": 2.71, "La–Ni": 2.77, "La–Ir": 2.84}, "neighbours": {"La1": "2 Ni at 2.77 Å, 1 Co at 2.94 Å and 6 La at 3.57 to 3.97 Å", "La2": "2 Ni at 2.77 Å, 1 Ir at 2.97 Å and 6 La at 3.55 to 3.96 Å", "La3": "1 Co at 2.71 Å, 1 Ir at 2.84 Å, 1 Ni at 3.08 Å and 8 La at 3.56 to 4.15 Å", "Co": "6 La (4 at 2.71 and 2 at 2.94 Å) [octahedron, angles 82 to 98°]", "Ni": "6 La (4 at 2.77 and 2 at 3.08 Å) [octahedron, uneven bonds, angles 80 to 100°]", "Ir": "6 La (4 at 2.84 and 2 at 2.97 Å) [octahedron, angles 78 to 102°]"}, "lowest_mixture_of_other_formulas": [{"formula": "La7Ni3", "space_group": "P6_3mc", "share_of_atoms": 0.556, "formation_energy_eV_per_atom": -0.2, "structure_is_from": "the Materials Project"}, {"formula": "La7Ir3", "space_group": "P6_3mc", "share_of_atoms": 0.278, "formation_energy_eV_per_atom": -0.635, "structure_is_from": "the Materials Project"}, {"formula": "LaCo", "space_group": "P6_3/mmc", "share_of_atoms": 0.167, "formation_energy_eV_per_atom": -0.07, "structure_is_from": "our own calculations"}], "energy_above_that_mixture_meV_per_atom": 66}, "structure": {"cell": {"a": 6.419, "b": 8.492, "c": 6.816, "beta": 92.28}, "sites": [["La", "2m", 0.3749, 0, 0.2613], ["La", "2n", 0.3821, 0.5, 0.2603], ["La", "4o", 0.1309, 0.2399, 0.7747], ["Co", "1a", 0, 0, 0], ["Ni", "2l", 0.5, 0.25, 0.5], ["Ir", "1b", 0, 0.5, 0]], "relaxed_in": "r²SCAN", "before_relaxation": {"source": "a calculated one from the Alexandria database", "space_group": "P2/m", "cell": {"a": 6.689, "b": 8.441, "c": 6.75, "beta": 91.24}, "sites": [["La", "2m", 0.3426, 0, 0.2706], ["La", "2n", 0.3509, 0.5, 0.2689], ["La", "4o", 0.158, 0.2401, 0.7811], ["Co", "1a", 0, 0, 0], ["Ni", "2l", 0.5, 0.249, 0.5], ["Ir", "1b", 0, 0.5, 0]]}}, "notes_on_the_results": {"notes": ["The formation energy is relative to double hcp La, ferromagnetic fcc Co (lower in r²SCAN than its usual form), ferromagnetic fcc Ni and fcc Ir.", "No lower state came from starting with parallel spins. The relaxation ended with a net 0.16 μB in its cell of 12 atoms, which counts as only a trace, so the final run had no spin."]}, "run_times": {"relaxation_and_ground_state": ["The learned potential PET-OMat, first guess at the structure, which DFT may not use (12 atoms): 7 s on 4 vCPUs (AMD EPYC).", "r²SCAN single point, 2 runs (12 atoms): 30 s (120 k-points, light settings) and 61 s (36 k-points, spin-polarised) on 4 vCPUs (AMD EPYC).", "r²SCAN single point, 3 runs (12 atoms): from 20 s to 28 s (both of those: 120 k-points, spin-polarised, light settings) on 16 vCPUs (AMD EPYC), summing to 72 s.", "r²SCAN relaxation, 2 runs (12 atoms, 96 k-points, spin-polarised, 10 steps): 1.7 to 2.1 min each on 16 vCPUs (AMD EPYC).", "r²SCAN single point with band energies (12 atoms, 120 k-points, bands at 207 k-points): 43 s on 16 vCPUs (AMD EPYC).", "r²SCAN single point with density of states (12 atoms, 60 k-points, 480-point k-mesh for the density of states): 20 s on 16 vCPUs (AMD EPYC).", "r²SCAN+SOC single point with density of states (12 atoms, 60 k-points, 480-point k-mesh for the density of states): 90 s on 16 vCPUs (AMD EPYC).", "Together these used 2.1 vCPU-hours."]}}